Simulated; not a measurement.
{"formula": "Mg4NiIrIn2", "space_group": "P-6m2", "property": "plasma frequency and Fermi velocity", "method": {"name": "r²SCAN", "program": "The DFT code and BoltzTraP2 26.3.1", "known_error": "In our tests on 28 metals, its plasma frequencies missed the measured ones by 13% in the median and were mostly too high, most of all in the magnets Fe and FeSn, at 1.7 and 2.6 times the measured."}, "notes": ["BoltzTraP2 interpolated the bands from 264 irreducible k-points. The sums over the Fermi surface are at 300 K, without spin–orbit coupling. The plasma frequency is Drude's, unscreened. All electrons are taken to have one mean free path λ, which isn't calculated. Correlations that make electrons heavier are left out."], "structure": {"cell": {"a": 4.565, "c": 8.376}, "sites": [["Mg", "2g", 0, 0, 0.3284], ["Mg", "2h", "1/3", "2/3", 0.1739], ["Ni", "1a", 0, 0, 0], ["Ir", "1d", "1/3", "2/3", 0.5], ["In", "1e", "2/3", "1/3", 0], ["In", "1f", "2/3", "1/3", 0.5]], "relaxed_in": "r²SCAN", "starting_structure": "a calculated one from the Open Quantum Materials Database"}, "values": {"plasma_frequency_eV": 5.24, "rms_fermi_velocity_1e5_m_per_s": 6.1, "resistivity_times_mean_free_path_1e-16_ohm_m2": 11.8, "lowest_plasma_frequency_eV": 3.99, "highest_plasma_frequency_eV": 5.76, "resistivity_times_mean_free_path_along_best_axis_1e-16_ohm_m2": 10.1, "resistivity_times_mean_free_path_along_worst_axis_1e-16_ohm_m2": 17.9}, "ground_state": {"method": "r²SCAN", "program": "dft", "energy_above_hull_meV_per_atom": 18, "magnetic_order": "none"}, "notes_on_the_results": {"notes": ["The plasma frequency is 5.76 eV in the ab plane and 3.99 along c, with a root mean square of 5.24. On their own k-mesh, these sums have 0.53 states per eV and atom at the Fermi level.", "The resistivity times λ is 10.1 × 10⁻¹⁶ Ω m² in the ab plane and 17.9 along c, with a harmonic mean of 11.8."]}, "run_times": {"this_property": ["r²SCAN single point with band energies, 2 runs (8 atoms, 405 k-points): 21 s (bands at 56 k-points) and 31 s (bands at 135 k-points) on 4 vCPUs (AMD EPYC).", "r²SCAN single point with band energies, 3 runs (8 atoms, 405 k-points): from 9 s (bands at 264 k-points) to 20 s (bands at 320 k-points) on 16 vCPUs (AMD EPYC), summing to 46 s.", "BoltzTraP2, band interpolation and Boltzmann transport, 3 runs (8 atoms, 6 bands): from 8 s (56 irreducible k-points) to 9 s (264 irreducible k-points) on 4 vCPUs (AMD EPYC), summing to 26 s.", "Together these used 17 vCPU-minutes."]}}